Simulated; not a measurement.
{"formula": "IrAsSe", "space_group": "Pca2_1", "property": "spin–orbit splittings at the band edges", "method": {"name": "r²SCAN with spin–orbit coupling", "program": "dft", "known_error": "In our tests on 11 semiconductors with no atom heavier than tellurium, r²SCAN's split-off energies were typically 5% under the measured ones (in Carrier and Wei, arXiv:cond-mat/0403409), while its gaps are usually too narrow, and its spin splittings have had only one test against measurement (Sakano et al., arXiv:1205.3005)."}, "notes": ["The bands, and so the gap, were made self-consistent with spin–orbit coupling, with no atom moved.", "Coordinates of k are in the reciprocal axes of the conventional cell.", "The remaining notes are on the crystal's structure and ground state.", "The gap in r²SCAN is typically 20 to 30% too narrow, by our tests."], "values": {"r²SCAN_gap_without_the_coupling_eV": 1.43, "r²SCAN_gap_with_the_coupling_eV": 1.39, "valence_top_at": "near k = (0.4, 0.42, 0)", "conduction_bottom_at": "near k = (0.02, 0, 0)", "valence_spin_splitting_meV": 61, "conduction_spin_splitting_meV": 10, "conduction_spin_splitting_coefficient_α_eV_Å": 0.24}, "structure": {"cell": {"a": 5.971, "b": 5.987, "c": 5.964}, "sites": [["Ir", "4a", 0.006, 0.2434, 0], ["As", "4a", 0.12, 0.1269, 0.3774], ["Se", "4a", 0.1161, 0.6353, 0.113]], "relaxed_in": "r²SCAN", "starting_structure": "a calculated one from the Open Quantum Materials Database"}, "ground_state": {"method": "r²SCAN", "program": "dft", "energy_above_hull_meV_per_atom": 0, "magnetic_order": "none"}, "notes_on_the_results": {"notes": ["Without the coupling, neither edge is a threefold level that lies clear of the other bands, so no split-off energy is given.", "Spins at the valence edge: the band's two branches lie 61 meV apart. The edge lies 0.140 Å⁻¹ from the zone-boundary point k = (0.5, 0.5, 0), where time reversal makes them meet, and 114 meV higher than the band there. That is more than the splitting, so the edge has been moved by something else, and no linear coefficient describes it. Close to that point the band's branches part by 2αk, with α of 1.31 eV Å along [1 0 0] and next to nothing across it, which doesn't count as the edge's.", "Spins at the conduction edge: the band's two branches lie 10 meV apart. The edge lies 0.022 Å⁻¹ from Γ, where time reversal makes them meet, and 2.5 meV lower than the band there. Near Γ they part by 2αk, with a linear coefficient α of 0.24 eV Å along [1 0 0], 0.11 along [0 1 0], and next to nothing at right angles to both. The spins circle round the point at right angles to k, in Rashba's pattern. Their component along any one axis makes up at most 84% of their squared length, with each direction of k weighted by its splitting squared. Rashba's pattern makes up 87% of the spins' squared length, with the same weights."]}, "run_times": {"this_property": ["r²SCAN+SOC single point with band energies (12 atoms, 54 k-points, with a search for the band edges over many further k-points): 76 s on 16 vCPUs (AMD EPYC)."]}}